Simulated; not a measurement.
{"formula": "CsLaTeS", "space_group": "R3m", "property": "band gap", "method": {"name": "HSE06, without phonons or spin–orbit coupling, but for the values that name the coupling", "program": "dft", "known_error": "In our tests on 150 semiconductors to which it gave 1 to 4 eV, HSE06 missed the measured gap by 0.3 eV on average, and was up to about 1 eV too narrow in ionic ones."}, "notes": ["The change that spin–orbit coupling makes to the gap is from HSE06 made self-consistent with it.", "In our tests on 16 gaps under 4 eV, HSE06 with the coupling was 0.2 eV narrower than measured on average, and it can be 1 eV narrower in an ionic crystal.", "Coordinates of k are in the reciprocal axes of the conventional cell."], "structure": {"cell": {"a": 4.496, "c": 25.455}, "sites": [["Cs", "3a", 0, 0, 0], ["La", "3a", 0, 0, 0.4862], ["Te", "3a", 0, 0, 0.2277], ["S", "3a", 0, 0, 0.7651]], "relaxed_in": "r²SCAN+rVV10", "starting_structure": "a calculated one from the Open Quantum Materials Database"}, "values": {"band_gap_eV": 2.27, "gap_type": "indirect", "valence_top_at": "Γ", "conduction_bottom_at": "zone-boundary point k = (0, 0.5, 1)", "least_direct_gap_eV": 2.78, "least_direct_gap_at": "zone-boundary point k = (0, 0.5, 1)", "band_gap_with_spin_orbit_eV": 2.02, "least_direct_gap_with_spin_orbit_eV": 2.65}, "ground_state": {"method": "r²SCAN+rVV10", "program": "dft", "energy_above_hull_meV_per_atom": 27, "band_gap_eV": 1.89, "band_gap_with_spin_orbit_eV": 1.67, "magnetic_order": "none"}, "run_times": {"this_property": ["HSE06 single point with band energies (4 atoms, 64 k-points, bands at 2 k-points): 17 s on 16 vCPUs (Intel Xeon).", "HSE06 single point (4 atoms, 32 k-points): 11 s on 16 vCPUs (Intel Xeon).", "HSE06+SOC single point (4 atoms, 32 k-points): 37 s on 16 vCPUs (Intel Xeon).", "Together these used 17 vCPU-minutes."]}}